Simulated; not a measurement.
{"formula": "Ba2NiMoO6", "space_group": "Fm-3m", "property": "Bader charges", "method": {"name": "r²SCAN+U (U = 2.4 eV on Ni and 2.7 eV on Mo), with Bader's analysis of the density", "program": "our DFT code", "known_error": "In our tests on over 100 crystals, our DFT code's and VASP's mean charges of an element differed by 0.01 e in the median, and by about 0.3 e at most, in perchlorates, where our DFT code's match a calculation with all the electrons."}, "notes": ["A Bader charge is not an oxidation state: in a salt it's usually smaller, and in an alloy it also counts how the atoms share the space.", "Our own script averages the atoms' charges, and gives any maximum of the density on a bond between two like atoms of a non-metal or metalloid to those atoms.", "The remaining notes are on the crystal's structure and ground state.", "In our tests on oxides of divalent Mn or Ni, the gap in r²SCAN with a U was mostly too narrow, by up to 1.8 eV.", "r²SCAN+U can choose the wrong magnetic order, or give one to a crystal that really has none."], "structure": {"cell": {"a": 8.068}, "sites": [["Ba", "8c", 0.25, 0.25, 0.25], ["Ni", "4a", 0, 0, 0], ["Mo", "4b", 0.5, 0.5, 0.5], ["O", "24e", 0.2613, 0, 0]], "relaxed_in": "r²SCAN+U (U = 2.4 eV on Ni and 2.7 eV on Mo)", "starting_structure": "a measured one from the Crystallography Open Database"}, "values": {"mean_charges_e": {"Ba": 1.6, "Ni": 1.37, "Mo": 2.85, "O": -1.24}, "mean_basin_volumes_Å3": {"Ba": 20.8, "Ni": 8.9, "Mo": 8.3, "O": 12.1}}, "ground_state": {"method": "r²SCAN+U", "program": "our DFT code", "energy_above_hull_meV_per_atom": 0, "magnetic_order": "antiferromagnetic"}, "run_times": {"this_property": ["Our DFT code, r²SCAN+U single point with Bader charges (20 atoms, 256 k-points, spin-polarised): 43 s on 16 vCPUs (AMD EPYC)."]}}